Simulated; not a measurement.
{"formula": "TiMnRuGa", "space_group": "F-43m", "property": "magnetic moments under pressure", "method": {"name": "r²SCAN, from cells of slightly less and more volume with the shape and atoms relaxed, at 0 K", "program": "dft", "known_error": "In our tests of r²SCAN on three strongly magnetic metals, the net moment's fall with pressure was within 12% of the measured one in two of them, but three times too small in YFe₂, and in 29 crystals whose d ln m/d ln V was 1 or more, another meta-GGA found no magnetic order in half, and typically differed by a factor of two in the rest."}, "notes": ["The remaining notes are on the crystal's structure and ground state.", "r²SCAN can give a metal moments that are too large, or that the real one lacks, and can choose the wrong order."], "caution": "The crystal's structure or ground state is in some doubt; see the notes after the results.", "structure": {"cell": {"a": 6.074}, "sites": [["Ti", "4a", 0, 0, 0], ["Mn", "4c", 0.25, 0.25, 0.25], ["Ru", "4d", 0.75, 0.75, 0.75], ["Ga", "4b", 0.5, 0.5, 0.5]], "relaxed_in": "r²SCAN", "starting_structure": "a calculated one from the Open Quantum Materials Database"}, "values": {"log_moment_slope_with_log_volume": 1.55, "hydrostatic_bulk_modulus_GPa": 145}, "ground_state": {"method": "r²SCAN", "program": "dft", "energy_above_hull_meV_per_atom": 49, "magnetic_order": "antiferromagnetic"}, "notes_on_the_results": {"notes": ["With 2% less and more volume (steps of 0.02 in ln V), and the shape and atoms relaxed, in the same magnetic order, the pressure changes by +3.01 and −2.80 GPa, which is a bulk modulus of 145 GPa.", "The integral of the spin density's size, which is 1.09 μB per atom, changes by −3.28% when squeezed and by +2.91% when stretched, so d ln m/d ln V is 1.55.", "The remaining notes are on the crystal's structure and ground state.", "In its magnetic order, a distortion shifts atoms by up to 0.02 Å, which is averaged out in the structure that is given."]}, "run_times": {"this_property": ["r²SCAN relaxation in a fixed cell, 5 runs (16 atoms, 432 k-points, spin-polarised): from 30 s (3 steps) to 69 s (4 steps) on 16 vCPUs, summing to 3.6 min."]}}